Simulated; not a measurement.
{"formula": "NaCrW2O8", "space_group": "P2/c", "property": "dielectric response", "method": {"name": "r²SCAN+U (U = 1 eV on Cr and 3 eV on W) finite displacements for the vibrations and the Born charges, by forces and Berry phases, and HSE06 perturbation theory for the electronic permittivity, at 0 K, in its magnetic order", "program": "dft", "known_error": "In our tests of this method on magnetic insulators in which HSE06 gave a value, most of them with a U, the electronic permittivity was typically 5% from the measured one (12 crystals, whose mean errors reached 10%), and the static one typically 7% (15, many measured at room temperature, whose mean errors reached 21%)."}, "notes": ["Perturbation theory here doesn't take r²SCAN with spin, so the electronic permittivity is HSE06's, on the same structure.", "The indices and the reflectance, at normal incidence, hold well below the gap and above the vibrations, and the polarisability is by Clausius and Mossotti's relation. A single permittivity is a mean over directions, and the single index and the reflectance follow from the mean electronic permittivity. The principal indices are listed lowest first, and the birefringence is their spread.", "Tensors have x along a and y in the plane of a and b, and a Born tensor is that of the atom at its site's listed position, with a row for each direction of the field. An element's sites are numbered in the structure's order.", "The listed frequencies are harmonic, at Γ and transverse, with each degenerate set given once. Stability away from Γ wasn't calculated.", "The values leave out spin–orbit coupling.", "The remaining notes are on the crystal's structure and ground state.", "In our tests on oxides, the gap in r²SCAN with a U missed measured ones by 0.5 eV on average, and was about as often too wide as too narrow.", "r²SCAN+U can choose the wrong magnetic order, or give one to a crystal that really has none."], "values": {"static_permittivity": 12.6, "electronic_permittivity": 4.16, "ionic_permittivity": 8.44, "refractive_index": 2.04, "principal_refractive_indices": [1.887, 2.051, 2.168], "birefringence": 0.281, "reflectance_below_the_gap": 0.117, "electronic_polarisability_Å3_per_formula_unit": 17.0, "static_permittivity_tensor": [[7.88, 0, 1.07], [0, 12.4, 0], [1.07, 0, 17.5]], "electronic_permittivity_tensor": [[3.56, 0, 0], [0, 4.21, 0], [0, 0, 4.7]], "born_charges_e": [{"site": "Na", "mean": 1.45, "tensor": [[2.08, 0, 0.05], [0, 1.17, 0], [0.01, 0, 1.09]]}, {"site": "Cr", "mean": 3.37, "tensor": [[2.63, 0, -0.17], [0, 3.71, 0], [-0.1, 0, 3.77]]}, {"site": "W", "mean": 5.94, "tensor": [[4.28, -0.16, 0.14], [-1.26, 6.04, 0.24], [0.21, -0.93, 7.5]]}, {"site": "O1", "mean": -1.62, "tensor": [[-1.89, -0.83, -0.48], [-0.92, -1.83, -0.45], [-0.54, -0.26, -1.15]]}, {"site": "O2", "mean": -2.31, "tensor": [[-1.41, -0.1, 0.39], [-0.1, -2.13, -1.15], [0.49, -1.47, -3.39]]}, {"site": "O3", "mean": -2.17, "tensor": [[-1.53, 0.53, 0.74], [0.84, -2.0, 0.04], [1.01, 0.46, -2.98]]}, {"site": "O4", "mean": -2.24, "tensor": [[-1.8, 1.06, -0.72], [1.55, -2.51, 0.53], [-1.11, 0.45, -2.41]]}], "infrared_active_frequencies_cm-1": [87, 142, 151, 164, 176, 200, 213, 229, 243, 245, 264, 271, 288, 305, 309, 331, 381, 387, 391, 436, 449, 470, 487, 545, 548, 590, 645, 678, 698, 752, 801, 950, 968], "permittivity_that_each_adds": [0.21, 0.04, 0.08, 0.09, 0.03, 0.2, 0.33, 0.31, 0.71, 1.25, 0.22, 0.3, 0.24, 0.08, 0.94, 0.06, 0.55, 0.38, 0.04, 0.08, 0.53, 0.12, 0.0, 0.2, 0.02, 0.75, 0.26, 0.11, 0.0, 0.19, 0.02, 0.05, 0.05], "other_optical_frequencies_cm-1": [75, 80, 107, 125, 149, 174, 183, 195, 207, 217, 233, 243, 265, 276, 281, 302, 310, 314, 316, 376, 398, 416, 428, 446, 461, 486, 504, 564, 596, 623, 676, 700, 802, 827, 950, 998], "highest_polar_longitudinal_frequency_cm-1": 998}, "structure": {"cell": {"a": 9.808, "b": 5.733, "c": 4.949, "beta": 90.12}, "sites": [["Na", "2e", 0, 0.1916, 0.25], ["Cr", "2f", 0.5, 0.1481, 0.25], ["W", "4g", 0.2646, 0.3179, 0.7361], ["O", "4g", 0.1465, 0.1202, 0.6168], ["O", "4g", 0.1714, 0.4117, 0.0474], ["O", "4g", 0.3771, 0.3742, 0.4216], ["O", "4g", 0.3917, 0.1209, 0.9103]], "relaxed_in": "r²SCAN+U (U = 1 eV on Cr and 3 eV on W)", "starting_structure": "a calculated one from the Materials Project"}, "ground_state": {"method": "r²SCAN+U", "program": "dft", "energy_above_hull_meV_per_atom": 0, "magnetic_order": "antiferromagnetic"}, "notes_on_the_results": {"notes": ["Of the 8.44 that the ions add to the mean permittivity, 1.25 comes from the vibration at 245 cm⁻¹ (kinetic energy 51% O, 18% Cr, 17% W and 14% Na), 0.94 from that at 309 cm⁻¹ (68% O and 28% Cr) and 0.75 from that at 590 cm⁻¹ (97% O). The lowest vibration that adds 0.1 or more is at 87 cm⁻¹ (81% W), and adds 0.21. The polar vibrations' mean frequency, weighted by what each adds and taken over inverse squares, is 260 cm⁻¹.", "The lowest optical vibration's kinetic energy is 84% W and 16% O, and the highest one's 92% O.", "The structure's symmetry forbids piezoelectricity.", "For comparison, the crystal was relaxed again and calculated wholly in PBEsol, with a U of 2.8 eV on Cr and 6.2 eV on W. Its volume there is 0.2% larger. Its gap on the k-mesh is then 2.27 eV. That gives a mean electronic permittivity of 4.67 and a static one of 13.2, with the lowest vibration at 75 cm⁻¹. That relaxation, and any run in PBEsol with phonons or Berry phases, count in this record's times, but not in its values."]}, "run_times": {"this_property": ["r²SCAN+U finite-difference Γ-point phonons with their ground state (48 atoms, 36 k-points, spin-polarised): 27 min on 16 vCPUs (AMD EPYC).", "r²SCAN+U single point with Berry-phase polarisation, 37 runs (48 atoms, 54 k-points, spin-polarised): 26 s to 1.9 min each on 16 vCPUs (AMD EPYC), summing to 52 min.", "HSE06 single point (48 atoms, 8 k-points, spin-polarised): 82 s on 16 vCPUs (AMD EPYC).", "HSE06 DFPT permittivity and Born charges with their ground state (48 atoms, 8 k-points, further k-points of its own for the field's response, spin-polarised): 18 min on 32 vCPUs (AMD EPYC).", "PBEsol+U single point, 2 runs (48 atoms, spin-polarised): 15 s (16 k-points) and 36 s (64 k-points) on 16 vCPUs (AMD EPYC).", "PBEsol+U relaxation (48 atoms, 16 k-points, spin-polarised, 6 steps): 21 s on 16 vCPUs (AMD EPYC).", "PBEsol+U single point with band energies, 2 runs (48 atoms, 64 k-points, spin-polarised): 34 s (bands at 15 k-points) and 77 s (bands at 75 k-points) on 16 vCPUs (AMD EPYC).", "PBEsol+U DFPT Γ-point phonons, permittivity and Born charges with their ground state (48 atoms, 36 k-points, further k-points of its own for the field's response, spin-polarised): 10 min on 16 vCPUs (AMD EPYC).", "Together these used 35 vCPU-hours."]}}